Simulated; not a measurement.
{"formula": "RhAsP", "space_group": "P2_1", "property": "spin–orbit splittings at the band edges", "method": {"name": "r²SCAN with spin–orbit coupling", "program": "dft", "known_error": "In our tests on 11 semiconductors with no atom heavier than tellurium, r²SCAN's split-off energies were typically 5% under the measured ones (in Carrier and Wei, arXiv:cond-mat/0403409), while its gaps are usually too narrow, and its spin splittings have had only one test against measurement (Sakano et al., arXiv:1205.3005)."}, "notes": ["The bands, and so the gap, were made self-consistent with spin–orbit coupling, with no atom moved.", "Coordinates of k are in the reciprocal axes of the conventional cell."], "caution": "The crystal's structure or ground state is in some doubt; see the notes after the results.", "values": {"r²SCAN_gap_without_the_coupling_eV": 0.53, "r²SCAN_gap_with_the_coupling_eV": 0.53, "valence_top_at": "zone-boundary point k = (0.5, 0, 0)", "conduction_bottom_at": "near k = (0.03, 0, 0.12)", "valence_spin_splitting_meV": 0, "valence_spin_splitting_coefficient_α_eV_Å": 0.15, "conduction_spin_splitting_meV": 8}, "structure": {"cell": {"a": 5.934, "b": 5.954, "c": 6.023, "beta": 113.5}, "sites": [["Rh", "2a", 0.22, 0, 0.4701], ["Rh", "2a", 0.2364, 0.5025, 0.9526], ["As", "2a", 0.1641, 0.8805, 0.0642], ["As", "2a", 0.3391, 0.3814, 0.3849], ["P", "2a", 0.1619, 0.6327, 0.5682], ["P", "2a", 0.3443, 0.129, 0.8802]], "relaxed_in": "r²SCAN", "starting_structure": "a calculated one from the Alexandria database"}, "ground_state": {"method": "r²SCAN", "program": "dft", "energy_above_hull_meV_per_atom": 12, "magnetic_order": "none"}, "notes_on_the_results": {"notes": ["Without the coupling, neither edge is a threefold level that lies clear of the other bands, so no split-off energy is given.", "Spins at the valence edge: the band's two branches lie within 1 meV of each other. Near the zone-boundary point k = (0.5, 0, 0) they part by 2αk, with a linear coefficient α of 0.15 eV Å along [3 0 −1], 0.05 along [0 1 0], and next to nothing at right angles to both. The spins mix Rashba's pattern with a radial one. Their component along any one axis makes up at most 90% of their squared length, with each direction of k weighted by its splitting squared. Rashba's pattern makes up 47% of the spins' squared length, with the same weights.", "Spins at the conduction edge: the band's two branches lie 7.6 meV apart. The edge lies 0.155 Å⁻¹ from Γ, where time reversal makes them meet, and 23 meV lower than the band there. That is more than the splitting, so the edge has been moved by something else, and no linear coefficient describes it.", "The remaining notes are on the crystal's structure and ground state.", "Learned potentials relaxed some other structures of this formula and put them higher, and DFT didn't calculate them, so one may still be lower.", "At its size, the gap in r²SCAN is typically 20 to 40% too narrow, by our tests, and can be under half the real one."]}, "run_times": {"this_property": ["r²SCAN+SOC single point with band energies (12 atoms, 72 k-points, with a search for the band edges over many further k-points): 48 s on 16 vCPUs (AMD EPYC)."]}}